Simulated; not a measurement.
{"formula": "Ba4PdAu", "space_group": "C2/c", "property": "one free layer's structure and bands, and the energy to peel it off the crystal", "method": {"name": "r²SCAN+rVV10", "program": "dft", "known_error": "In our tests its exfoliation energies lay within the wide scatter of measurements for three crystals and 35% under the one measurement for a fourth, and of gapless layers only graphene has been compared, whose work function it put 0.3 eV too low."}, "notes": ["The layer's values leave out spin–orbit coupling.", "The layer was relaxed with about 14 Å of vacuum between its images, keeping its symmetry, and wasn't tested for distortions or unstable vibrations. Its cell is converged to about 0.3% by its stress, with any steps made between relaxations in fixed cells.", "The space group and the ground state are the bulk crystal's, as are the sizes of the errors in the later notes, though their warnings about the method hold for the layer too."], "caution": "Some of these results are doubtful; see the notes after them.", "values": {"exfoliation_energy_meV_per_Å2": 36.7, "exfoliation_energy_meV_per_atom": 185, "layer_band_gap_eV": 0.0, "layer_states_at_fermi_level_per_eV_per_atom": 0.79, "layer_work_function_eV": 2.39, "layer_magnetic_order": null, "layer_thickness_between_outermost_nuclei_Å": 6.83, "layer_strain_when_freed_percent": {"least": -2.7, "greatest": 0.4}, "layer_spacing_in_the_crystal_Å": 9.14, "shortest_contact_between_layers_Å": 4.61}, "structure": {"free_layer": {"layer_group_in_its_standard_setting": "p112/a", "cell": {"a": 7.826, "b": 7.849, "gamma": 106.21}, "columns": ["element", "x", "y", "height_Å"], "atoms": [["Ba", 0.5149, 0.7514, -3.414], ["Ba", 0.9851, 0.2486, -3.414], ["Ba", 0.0039, 0.7592, -0.933], ["Ba", 0.4961, 0.2408, -0.933], ["Ba", 0.5039, 0.7592, 0.933], ["Ba", 0.9961, 0.2408, 0.933], ["Ba", 0.0149, 0.7514, 3.414], ["Ba", 0.4851, 0.2486, 3.414], ["Pd", 0.75, 0.0, -1.373], ["Pd", 0.25, 0.0, 1.373], ["Au", 0.25, 0.5, -1.346], ["Au", 0.75, 0.5, 1.346]], "relaxed_in": "r²SCAN+rVV10"}, "bulk_crystal": {"cell": {"a": 9.376, "b": 18.28, "c": 7.953, "beta": 125.87}, "sites": [["Ba", "8f", 0.2402, 0.1846, 0.2453], ["Ba", "8f", 0.2427, 0.0538, 0.7424], ["Pd", "4e", 0, 0.0691, 0.25], ["Au", "4e", 0, 0.5696, 0.25]], "relaxed_in": "r²SCAN+rVV10", "starting_structure": "a calculated one from the Alexandria database"}}, "ground_state": {"method": "r²SCAN+rVV10", "program": "dft", "energy_above_hull_meV_per_atom": 28, "magnetic_order": "ferromagnetic", "kind_of_order_is_decided_in_this_method": false}, "notes_on_the_results": {"notes": ["Those differ slightly, which adds to the error of any difference between the runs, and can by itself fail a check.", "The crystal's moments died in the free layer, and its values are without them. But its runs passed through a lower state on the way, so it may well be magnetic, and no order is given.", "The shortest contact between the crystal's layers is Ba–Ba, which may be partly a chemical bond, unlike those in the van der Waals crystals of our tests.", "The remaining notes are on the crystal's structure and ground state.", "The magnetic order is undecided, since no order with opposed spins was tried. DFT often gives a metal weak moments that the real one lacks, so this one's may not be real."]}, "run_times": {"this_property": ["r²SCAN+rVV10 single point, 5 runs (12 atoms, 392 k-points, spin-polarised): 3.3 to 13 min each on 16 vCPUs, summing to 30 min.", "r²SCAN+rVV10 single point, 4 runs (12 atoms, 49 k-points, cell with vacuum): from 62 s to 3.0 min (spin-polarised) on 16 vCPUs, summing to 9.1 min.", "r²SCAN+rVV10 relaxation in a fixed cell, 6 runs (12 atoms, 49 k-points, cell with vacuum): from 61 s (3 steps) to 2.0 min (5 steps) on 16 vCPUs (AMD EPYC), summing to 8.2 min.", "r²SCAN+rVV10 single point with band energies (12 atoms, 49 k-points, bands at 108 k-points, cell with vacuum): 53 s on 16 vCPUs (AMD EPYC).", "Together these used 13 vCPU-hours."]}}